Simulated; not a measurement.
{"formula": "Sr4Mg3Pd2", "space_group": "C2/m", "property": "relaxed structure and formation energy", "method": {"name": "r²SCAN", "program": "dft", "known_error": "On alloys and other crystals with few anions or none in our tests, it missed measured formation enthalpies by 0.05 eV per atom and volumes by 1.5% on average. Its competing phases and elements may have used any of our builds. Put on one zero, their energies agreed within 0.13 meV per atom in nine of ten, but about one magnetic run in fifty ended in another state."}, "notes": ["A learned potential took the relaxation's first steps, and DFT finished it. No distortion of lower symmetry was looked for, except any that an order of spins or orbitals brings, so the crystal may be unstable against one.", "The hull is built from a list of measured and predicted phases of these elements, in the same method. Most of those were relaxed by a learned potential and then loosely by DFT, which in a few left the potential's cell as it was.", "In our tests the cohesive energies of 22 transition metals missed by 0.4 eV per atom on average, and a compound carries its elements' errors in proportion.", "The states at the Fermi level are averaged over about 0.1 eV.", "A label such as Sr1 counts that element's sites, in the structure's order.", "The formation energy is relative to fcc Sr (ferromagnetic in r²SCAN, unlike the real metal; the moments lower that metal by about 8 meV per Sr atom), hcp Mg and fcc Pd (ferromagnetic in r²SCAN, unlike the real metal; the moments lower that metal by about 10 meV per Pd atom).", "Our list of phases has no other structure of this formula, so none was compared."], "values": {"formation_energy_eV_per_atom": -0.335, "energy_above_hull_meV_per_atom": 45, "cohesive_energy_eV_per_atom": 2.61, "band_gap_eV": 0.0, "states_at_fermi_level_per_eV_per_atom": 0.65, "unenhanced_sommerfeld_coefficient_mJ_per_K2_per_mol_of_atoms": 1.53, "density_g_per_cm3": 3.72, "volume_Å3_per_atom": 31.52, "magnetic_order": "none", "dimensions_of_bonding": 3, "is_polar": false, "nearest_neighbours_Å": {"Mg–Pd": 2.74, "Sr–Pd": 3.16}, "neighbours": {"Sr1": "3 Pd (2 at 3.25 and 1 at 3.62 Å), 4 Mg (1 at 3.51, 2 at 3.65 and 1 at 3.70 Å) and 5 Sr (2 at 3.94, 2 at 4.01 and 1 at 4.02 Å)", "Sr2": "2 Pd at 3.16 and 3.43 Å, 6 Mg (2 at 3.51, 2 at 3.54 and 2 at 3.68 Å) and 4 Sr (2 at 4.01, 1 at 4.02 and 1 at 4.07 Å)", "Mg1": "4 Pd at 2.82 Å, 2 Mg at 3.06 Å and 6 Sr (4 at 3.51 and 2 at 3.70 Å) [distorted icosahedron]", "Mg2": "2 Pd at 2.74 Å (104° apart), 1 Mg at 3.06 Å and 7 Sr at 3.51 to 3.68 Å", "Pd": "4 Mg (2 at 2.74 and 2 at 2.82 Å), 5 Sr at 3.16 to 3.62 Å and 1 Pd at 3.60 Å"}, "lowest_mixture_of_other_formulas": [{"formula": "SrMg2Pd", "space_group": "Cmcm", "share_of_atoms": 0.622, "formation_energy_eV_per_atom": -0.445, "structure_is_from": "the Materials Project"}, {"formula": "Sr6Pd", "space_group": "Pnma", "share_of_atoms": 0.311, "formation_energy_eV_per_atom": -0.217, "structure_is_from": "Alexandria"}, {"formula": "SrMgPd", "space_group": "Pnma", "share_of_atoms": 0.067, "formation_energy_eV_per_atom": -0.537, "structure_is_by_analogy": true}], "energy_above_that_mixture_meV_per_atom": 45}, "structure": {"cell": {"a": 17.343, "b": 4.329, "c": 8.065, "beta": 110.45}, "sites": [["Sr", "4i", 0.2278, 0, 0.1826], ["Sr", "4i", 0.4214, 0, 0.6376], ["Mg", "2a", 0, 0, 0], ["Mg", "4i", 0.0936, 0, 0.7411], ["Pd", "4i", 0.4067, 0, 0.0503]], "relaxed_in": "r²SCAN", "before_relaxation": {"source": "a calculated one from the Alexandria database", "space_group": "C2/m", "cell": {"a": 17.484, "b": 4.32, "c": 8.035, "beta": 109.98}, "sites": [["Sr", "4i", 0.2284, 0, 0.1865], ["Sr", "4i", 0.4232, 0, 0.6387], ["Mg", "2a", 0, 0, 0], ["Mg", "4i", 0.0954, 0, 0.7402], ["Pd", "4i", 0.405, 0, 0.0473]]}}, "notes_on_the_results": {"notes": ["No moments survive from a start with parallel spins."]}, "run_times": {"relaxation_and_ground_state": ["The learned potential PET-MAD, first guess at the structure, which DFT may not use (9 atoms): 15 s on 4 vCPUs (AMD EPYC).", "r²SCAN single point, 2 runs (9 atoms): 13 s (135 k-points, light settings) and 24 s (36 k-points, spin-polarised) on 4 vCPUs.", "r²SCAN single point, 2 runs (9 atoms): 10 s (135 k-points, spin-polarised, light settings) and 13 s (405 k-points) on 16 vCPUs (AMD EPYC).", "r²SCAN relaxation (9 atoms, 160 k-points, 5 steps): 14 s on 16 vCPUs (AMD EPYC).", "r²SCAN single point with band energies (9 atoms, 160 k-points, bands at 214 k-points): 12 s on 16 vCPUs (AMD EPYC).", "Together these used 17 vCPU-minutes."]}}